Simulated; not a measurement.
{"pair": "Y–Tc", "atomic_numbers": [39, 43], "series": ["Short-range repulsion between Y and another atom", "Short-range repulsion between Tc and another atom"], "about": "The energy of two neutral atoms as they're pushed together, over that of the separate atoms in the same method. It sets how an ion scatters and slows in plasma etching, sputtering and implantation. Each value is that of the lowest electronic state found with the nuclei at rest. A real collision can be too fast to stay in that state, and can eject electrons, and in a solid the neighbours change the last few eV.", "method": "All-electron calculations in PySCF, spin-unrestricted, with scalar relativity (spin-free X2C), Gaussian nuclei, density fitting and no spin–orbit coupling. The basis is Dyall's uncontracted all-electron triple-zeta one, to which we added even-tempered diffuse functions, and d and f functions in its gaps. It has no counterpoise correction. Of the functionals, r²SCAN is the main one, and only ωB97M-V has a term for dispersion.", "search": "At each distance r²SCAN searched the spins and the numbers of filled σ, π, δ and φ orbitals, in the like double-zeta basis, with real orbitals and the symmetry C2v. It moved one electron at a time, tried the neighbouring distances' configurations and orbitals, and tried opposite spins on the two atoms. The other methods ranked up to twelve of its configurations within 2 eV of its lowest, in that basis. Its own lowest few and each of theirs were then run in the triple-zeta basis, where each method gives its lowest. They all start from r²SCAN's orbitals, so they can miss a state that it puts higher or lacks, as where Hartree–Fock would part the two spins further, or slide into another of the same symmetry. No solution's stability was tested, so one may be a saddle point, and too high. For each free atom, up to eight within 2 eV were run in every method. A d-block atom was also run from every high-spin filling of its s and d orbitals, and of their hybrids. Under about 100 eV, Hartree–Fock then made a like search of its own for the pair, and gives the lower of its two results. MP2 and CCSD(T) weren't run on that search's states. Since r²SCAN doesn't keep Tc's d⁵s², every method, with MP2 and CCSD(T), was also run under about 15 eV from the free atoms' Hartree–Fock orbitals, with Tc in that state and any spins opposed, and gives its lowest result.", "correlated_methods": "CCSD(T) is unrestricted MP2 in the triple-zeta basis, plus the difference between CCSD(T) and MP2 in the double-zeta one, without its highest empty orbitals. For the pair it's the lowest over the configurations that are lowest in r²SCAN, ωB97M-V or MP2. A run with an amplitude over 0.6 has broken down, and isn't counted, for the pair or for an atom. CCSD(T) also needs the same Hartree–Fock determinant in both bases. So under 100 eV it isn't given where a jump in the difference between their MP2 correlation energies suggests otherwise, as at about 0.2% of points. MP2 and CCSD(T) correlate the outer 36 of the 82 electrons, and are given only at distances where a gap still lies between those and the rest. In MP2 tests of four heavy pairs that freeze shallow shells, that raised the repulsion by up to 4% at 20 to 110 eV, and by up to 16% at a few eV.", "formulas": "ZBL, Kr–C and Molière aren't calculations of this pair. They're the general screened Coulomb formulas that simulators of sputtering and implantation use, with the last two on Firsov's screening length, as in SDTrimSP's manual (Mutzke et al., report IPP 2019-02).", "numerical_checks": "A sample of 89 pairs was searched again, about twice as widely. Atoms with open d shells are the hardest to search, and there is one such atom in 39 of those pairs, and two in 14. Of the sample's 1845 distances, the second search was over 0.05 eV lower at 5 (at worst by 0.08 eV, for Mg–La at 2.2 Å, or 4% of its energy of 2.11 eV), and the first at 4 (at worst by 0.12 eV, for Br–Zr at 2 Å, or 7.1% of its energy of -1.67 eV). At 24 test geometries of 12 pairs, a much finer grid, exact integrals on the same density, and dropping fewer nearly dependent functions each moved r²SCAN's repulsion by at most 0.004 eV, and at most 0.7%.", "lab_check": "This sort of pair hasn't been checked against measurements, which we have only for pairs of noble gases. Pairs of noble gases missed our check against 26 curves of 14 pairs, which were fitted to the scattering of fast beams between 1954 and 1974, and mostly come from one review (Leonas, Sov. Phys. Usp. 15, 266 (1973)). At the middles of those curves, from 0.4 to 78 eV, r²SCAN's closest approach is off by a mean 5.4% (the mark was 5%, the signed mean is +3.7% and the worst 13%), CCSD(T)'s by 5.4% and the ZBL formula's by 9.7%. In its changes between pairs, of a mean 0.61 Å, r²SCAN is off by 21% (the mark was a third), with the right sign in 219 of the 222 over 0.1 Å.", "doubts": ["Some of these results are doubtful; see the notes after them."], "free_atoms_in_r²SCAN": {"Y": {"spin": 1, "highest_filled_level_eV": -3.2}, "Tc": {"spin": 5, "highest_filled_level_eV": -3.62}}, "energies_eV": [{"distance_Å": 0.3, "r²SCAN": 10147.4, "LDA": 10120.7, "PBE0": 10140.9, "ωB97M-V": 10147.0, "Hartree–Fock": 10163.6, "ZBL": 10361.5, "Kr–C": 9929.5, "Molière": 10506.4}, {"distance_Å": 0.35, "r²SCAN": 6852.8, "LDA": 6831.6, "PBE0": 6848.0, "ωB97M-V": 6853.1, "Hartree–Fock": 6866.1, "ZBL": 6948.2, "Kr–C": 6656.7, "Molière": 7363.9}, {"distance_Å": 0.4, "r²SCAN": 4878.9, "LDA": 4861.3, "PBE0": 4876.4, "ωB97M-V": 4880.3, "Hartree–Fock": 4895.6, "MP2": 4887.6, "CCSD(T)": 4890.7, "ZBL": 4822.1, "Kr–C": 4607.2, "Molière": 5323.4}, {"distance_Å": 0.45, "r²SCAN": 3440.4, "LDA": 3426.8, "PBE0": 3437.6, "ωB97M-V": 3440.5, "Hartree–Fock": 3449.1, "MP2": 3442.9, "CCSD(T)": 3444.8, "ZBL": 3439.8, "Kr–C": 3271.8, "Molière": 3934.2}, {"distance_Å": 0.5, "r²SCAN": 2462.4, "LDA": 2451.0, "PBE0": 2460.4, "ωB97M-V": 2462.6, "Hartree–Fock": 2470.0, "MP2": 2463.7, "CCSD(T)": 2465.5, "ZBL": 2509.2, "Kr–C": 2373.6, "Molière": 2955.1}, {"distance_Å": 0.6, "r²SCAN": 1369.9, "LDA": 1361.1, "PBE0": 1368.9, "ωB97M-V": 1370.6, "Hartree–Fock": 1378.0, "MP2": 1370.7, "CCSD(T)": 1372.3, "ZBL": 1406.9, "Kr–C": 1315.0, "Molière": 1725.4}, {"distance_Å": 0.7, "r²SCAN": 820.9, "LDA": 813.8, "PBE0": 820.3, "ωB97M-V": 821.7, "Hartree–Fock": 830.0, "MP2": 820.6, "CCSD(T)": 823.3, "ZBL": 831.3, "Kr–C": 768.0, "Molière": 1039.8}, {"distance_Å": 0.8, "r²SCAN": 503.2, "LDA": 497.2, "PBE0": 502.8, "ωB97M-V": 504.0, "Hartree–Fock": 512.3, "MP2": 502.9, "CCSD(T)": 505.5, "ZBL": 510.7, "Kr–C": 466.3, "Molière": 640.5}, {"distance_Å": 0.9, "r²SCAN": 305.6, "LDA": 300.5, "PBE0": 305.2, "ωB97M-V": 306.3, "Hartree–Fock": 314.0, "MP2": 304.9, "CCSD(T)": 307.5, "ZBL": 323.5, "Kr–C": 291.4, "Molière": 400.9}, {"distance_Å": 1.0, "r²SCAN": 184.3, "LDA": 180.1, "PBE0": 184.0, "ωB97M-V": 184.9, "Hartree–Fock": 192.1, "MP2": 183.5, "CCSD(T)": 186.0, "ZBL": 210.2, "Kr–C": 186.0, "Molière": 254.1}, {"distance_Å": 1.1, "r²SCAN": 111.3, "LDA": 107.7, "PBE0": 111.1, "ωB97M-V": 111.9, "Hartree–Fock": 118.7, "MP2": 110.3, "CCSD(T)": 112.9, "ZBL": 139.5, "Kr–C": 120.7, "Molière": 162.7}, {"distance_Å": 1.2, "r²SCAN": 66.98, "LDA": 63.74, "PBE0": 66.79, "ωB97M-V": 67.57, "Hartree–Fock": 74.27, "MP2": 65.76, "CCSD(T)": 68.36, "ZBL": 94.47, "Kr–C": 79.31, "Molière": 105.1}, {"distance_Å": 1.3, "r²SCAN": 39.56, "LDA": 36.52, "PBE0": 39.39, "ωB97M-V": 40.13, "Hartree–Fock": 46.81, "MP2": 38.02, "CCSD(T)": 40.76, "ZBL": 65.1, "Kr–C": 52.62, "Molière": 68.32}, {"distance_Å": 1.4, "r²SCAN": 22.41, "LDA": 19.48, "PBE0": 22.27, "ωB97M-V": 22.96, "Hartree–Fock": 29.65, "MP2": 20.52, "CCSD(T)": 23.41, "ZBL": 45.59, "Kr–C": 35.19, "Molière": 44.68}, {"distance_Å": 1.5, "r²SCAN": 11.74, "LDA": 8.898, "PBE0": 11.64, "ωB97M-V": 12.28, "Hartree–Fock": 18.98, "MP2": 9.518, "CCSD(T)": 12.57, "ZBL": 32.4, "Kr–C": 23.68, "Molière": 29.38}, {"distance_Å": 1.6, "r²SCAN": 5.275, "LDA": 2.512, "PBE0": 5.235, "ωB97M-V": 5.828, "Hartree–Fock": 12.13, "MP2": 2.764, "CCSD(T)": 5.963, "ZBL": 23.34, "Kr–C": 16.02, "Molière": 19.4}, {"distance_Å": 1.8, "r²SCAN": -0.748, "LDA": -3.005, "PBE0": -0.59, "ωB97M-V": 0.152, "Hartree–Fock": 5.341, "MP2": -3.186, "CCSD(T)": 0.097, "ZBL": 12.54, "Kr–C": 7.425, "Molière": 8.555}, {"distance_Å": 2.0, "r²SCAN": -2.465, "LDA": -4.602, "PBE0": -2.306, "ωB97M-V": -1.638, "Hartree–Fock": 2.583, "MP2": -2.781, "CCSD(T)": -1.745, "ZBL": 7.014, "Kr–C": 3.488, "Molière": 3.82}], "closest_approach": {"about": "The turning point of a head-on collision with that energy in the centre-of-mass frame, by interpolating each method's energies.", "values": [{"energy_eV": 1, "distance_Å": {"r²SCAN": 1.713, "LDA": 1.637, "PBE0": 1.717, "ωB97M-V": 1.75, "MP2": 1.634, "CCSD(T)": 1.749, "ZBL": 2.746, "Kr–C": 2.337, "Molière": 2.338}, "formulas'_errors_in_%_of_r²SCAN's_distance": {"ZBL": 60.3, "Kr–C": 36.4, "Molière": 36.5}, "of_the_methods_but_Hartree–Fock": {"spread_in_%_of_r²SCAN's_distance": 6.8, "against_ZBL": "all stop the atoms closer together"}}, {"energy_eV": 3, "distance_Å": {"r²SCAN": 1.652, "LDA": 1.59, "PBE0": 1.653, "ωB97M-V": 1.672, "Hartree–Fock": 1.957, "MP2": 1.595, "CCSD(T)": 1.673, "ZBL": 2.312, "Kr–C": 2.04, "Molière": 2.06}, "formulas'_errors_in_%_of_r²SCAN's_distance": {"ZBL": 40.0, "Kr–C": 23.5, "Molière": 24.7}, "of_the_methods_but_Hartree–Fock": {"spread_in_%_of_r²SCAN's_distance": 5.1, "against_ZBL": "all stop the atoms closer together"}}, {"energy_eV": 10, "distance_Å": {"r²SCAN": 1.522, "LDA": 1.487, "PBE0": 1.521, "ωB97M-V": 1.53, "Hartree–Fock": 1.645, "MP2": 1.494, "CCSD(T)": 1.533, "ZBL": 1.877, "Kr–C": 1.722, "Molière": 1.762}, "formulas'_errors_in_%_of_r²SCAN's_distance": {"ZBL": 23.3, "Kr–C": 13.1, "Molière": 15.7}, "of_the_methods_but_Hartree–Fock": {"spread_in_%_of_r²SCAN's_distance": 3.0, "against_ZBL": "all stop the atoms closer together"}}, {"energy_eV": 30, "distance_Å": {"r²SCAN": 1.35, "LDA": 1.333, "PBE0": 1.349, "ωB97M-V": 1.353, "Hartree–Fock": 1.397, "MP2": 1.34, "CCSD(T)": 1.356, "ZBL": 1.523, "Kr–C": 1.44, "Molière": 1.495}, "formulas'_errors_in_%_of_r²SCAN's_distance": {"ZBL": 12.8, "Kr–C": 6.7, "Molière": 10.7}, "of_the_methods_but_Hartree–Fock": {"spread_in_%_of_r²SCAN's_distance": 1.7, "against_ZBL": "all stop the atoms closer together"}}, {"energy_eV": 100, "distance_Å": {"r²SCAN": 1.121, "LDA": 1.114, "PBE0": 1.121, "ωB97M-V": 1.122, "Hartree–Fock": 1.136, "MP2": 1.119, "CCSD(T)": 1.124, "ZBL": 1.185, "Kr–C": 1.144, "Molière": 1.211}, "formulas'_errors_in_%_of_r²SCAN's_distance": {"ZBL": 5.7, "Kr–C": 2.1, "Molière": 8.0}, "of_the_methods_but_Hartree–Fock": {"spread_in_%_of_r²SCAN's_distance": 0.9, "against_ZBL": "all stop the atoms closer together"}}, {"energy_eV": 300, "distance_Å": {"r²SCAN": 0.904, "LDA": 0.9, "PBE0": 0.903, "ωB97M-V": 0.904, "Hartree–Fock": 0.909, "MP2": 0.903, "CCSD(T)": 0.905, "ZBL": 0.917, "Kr–C": 0.894, "Molière": 0.963}, "formulas'_errors_in_%_of_r²SCAN's_distance": {"ZBL": 1.5, "Kr–C": -1.1, "Molière": 6.6}, "of_the_methods_but_Hartree–Fock": {"spread_in_%_of_r²SCAN's_distance": 0.5, "against_ZBL": "all stop the atoms closer together"}}, {"energy_eV": 1000, "distance_Å": {"r²SCAN": 0.661, "LDA": 0.659, "PBE0": 0.66, "ωB97M-V": 0.661, "Hartree–Fock": 0.662, "MP2": 0.661, "CCSD(T)": 0.661, "ZBL": 0.664, "Kr–C": 0.65, "Molière": 0.708}, "formulas'_errors_in_%_of_r²SCAN's_distance": {"ZBL": 0.5, "Kr–C": -1.6, "Molière": 7.2}, "of_the_methods_but_Hartree–Fock": {"spread_in_%_of_r²SCAN's_distance": 0.3, "against_ZBL": "all stop the atoms closer together"}}, {"energy_eV": 3000, "distance_Å": {"r²SCAN": 0.4701, "LDA": 0.4695, "PBE0": 0.47, "ωB97M-V": 0.4701, "Hartree–Fock": 0.4705, "MP2": 0.4702, "CCSD(T)": 0.4703, "ZBL": 0.4713, "Kr–C": 0.4632, "Molière": 0.4973}, "formulas'_errors_in_%_of_r²SCAN's_distance": {"ZBL": 0.3, "Kr–C": -1.5, "Molière": 5.8}, "of_the_methods_but_Hartree–Fock": {"spread_in_%_of_r²SCAN's_distance": 0.2, "against_ZBL": "all stop the atoms closer together"}}]}, "momentum_transfer_cross_section": {"about": "The classical scattering integral of 1 − cos θ over the impact area, at that energy in the centre-of-mass frame, by our own quadrature. A calculated curve counts only where it's positive, so the pair's attraction is left out. The nuclear stopping is the energy that the moving atom loses to one at rest, integrated over the impact area, and so is that area times half its loss in a head-on collision. It's for the elements' mean masses, and leaves out electronic stopping.", "values": [{"energy_eV": 100, "area_Å²": {"r²SCAN": 4.48, "LDA": 4.42, "PBE0": 4.47, "ωB97M-V": 4.49, "MP2": 4.47, "CCSD(T)": 4.5, "ZBL": 5.13, "Kr–C": 4.74, "Molière": 5.23}, "formulas'_errors_in_%_of_r²SCAN's_area": {"ZBL": 14.5, "Kr–C": 5.8, "Molière": 16.8}, "nuclear_stopping": {"Y on Tc": {"energy_in_the_laboratory_eV": 191, "eV_Å²": {"r²SCAN": 426.0, "ZBL": 488.0}}, "Tc on Y": {"energy_in_the_laboratory_eV": 210, "eV_Å²": {"r²SCAN": 469.0, "ZBL": 537.0}}}}, {"energy_eV": 300, "area_Å²": {"r²SCAN": 2.99, "LDA": 2.97, "PBE0": 2.99, "ωB97M-V": 3.0, "MP2": 3.0, "CCSD(T)": 3.0, "ZBL": 3.14, "Kr–C": 2.98, "Molière": 3.41}, "formulas'_errors_in_%_of_r²SCAN's_area": {"ZBL": 4.9, "Kr–C": -0.6, "Molière": 13.9}, "nuclear_stopping": {"Y on Tc": {"energy_in_the_laboratory_eV": 572, "eV_Å²": {"r²SCAN": 855.0, "ZBL": 897.0}}, "Tc on Y": {"energy_in_the_laboratory_eV": 630, "eV_Å²": {"r²SCAN": 941.0, "ZBL": 988.0}}}}, {"energy_eV": 1000, "area_Å²": {"r²SCAN": 1.71, "LDA": 1.7, "PBE0": 1.71, "ωB97M-V": 1.71, "MP2": 1.71, "CCSD(T)": 1.71, "ZBL": 1.71, "Kr–C": 1.63, "Molière": 1.93}, "formulas'_errors_in_%_of_r²SCAN's_area": {"ZBL": 0.0, "Kr–C": -4.3, "Molière": 13.2}, "nuclear_stopping": {"Y on Tc": {"energy_in_the_laboratory_eV": 1908, "eV_Å²": {"r²SCAN": 1620.0, "ZBL": 1620.0}}, "Tc on Y": {"energy_in_the_laboratory_eV": 2101, "eV_Å²": {"r²SCAN": 1790.0, "ZBL": 1790.0}}}}, {"energy_eV": 3000, "area_Å²": {"r²SCAN": 0.89, "LDA": 0.887, "PBE0": 0.889, "ωB97M-V": 0.89, "MP2": 0.891, "CCSD(T)": 0.891, "ZBL": 0.897, "Kr–C": 0.864, "Molière": 1.02}, "formulas'_errors_in_%_of_r²SCAN's_area": {"ZBL": 0.8, "Kr–C": -2.9, "Molière": 14.3}, "nuclear_stopping": {"Y on Tc": {"energy_in_the_laboratory_eV": 5724, "eV_Å²": {"r²SCAN": 2540.0, "ZBL": 2560.0}}, "Tc on Y": {"energy_in_the_laboratory_eV": 6304, "eV_Å²": {"r²SCAN": 2800.0, "ZBL": 2820.0}}}}]}, "electronic_states": {"about": "In r²SCAN. The screening is the energy as a share of the bare nuclei's repulsion. The spin is the excess of electrons with one spin over those with the other, or 2S. Where S² is well over S(S + 1), the determinant mixes several spin states, and its spin needn't be the true ground state's. Other methods' spins are given where their lowest configuration's differs. A dipole is positive if the second atom's end is. The next configuration's energy is over the lowest's, and is given only where one that was run lies within 1 eV. It has to differ in its numbers of σ, π, δ or φ electrons, or of doubly filled orbitals.", "values": [{"distance_Å": 0.3, "screening": 0.126, "electrons": "30 σ, 36 π, 12 δ, 4 φ", "spin": 0, "S²": 0.0, "highest_filled_level_eV": -1.28, "dipole_D": -1.94, "starts_tried": 16}, {"distance_Å": 0.35, "screening": 0.0993, "electrons": "31 σ, 36 π, 12 δ, 3 φ", "spin": 2, "S²": 2.0, "highest_filled_level_eV": -2.73, "dipole_D": 2.3, "next_configuration_eV": 0.99, "starts_tried": 20}, {"distance_Å": 0.4, "screening": 0.0808, "electrons": "32 σ, 36 π, 12 δ, 2 φ", "spin": 0, "S²": 1.0, "highest_filled_level_eV": -1.18, "dipole_D": 1.53, "spin_in_other_methods": {"LDA": 2, "PBE0": 2, "ωB97M-V": 2, "Hartree–Fock": 2}, "next_configuration_eV": 0.24, "starts_tried": 23}, {"distance_Å": 0.45, "screening": 0.0641, "electrons": "34 σ, 36 π, 12 δ", "spin": 0, "S²": 0.73, "highest_filled_level_eV": -3.09, "dipole_D": 0.63, "next_configuration_eV": 0.23, "starts_tried": 17}, {"distance_Å": 0.5, "screening": 0.051, "electrons": "34 σ, 36 π, 12 δ", "spin": 0, "S²": 0.73, "highest_filled_level_eV": -3.26, "dipole_D": 0.41, "next_configuration_eV": 0.23, "starts_tried": 15}, {"distance_Å": 0.6, "screening": 0.034, "electrons": "34 σ, 36 π, 12 δ", "spin": 0, "S²": 0.18, "highest_filled_level_eV": -3.31, "dipole_D": 0.73, "next_configuration_eV": 0.98, "starts_tried": 8}, {"distance_Å": 0.7, "screening": 0.0238, "electrons": "34 σ, 36 π, 12 δ", "spin": 0, "S²": 0.0, "highest_filled_level_eV": -3.57, "dipole_D": 0.54, "starts_tried": 8}, {"distance_Å": 0.8, "screening": 0.0167, "electrons": "34 σ, 36 π, 12 δ", "spin": 0, "S²": 0.0, "highest_filled_level_eV": -3.9, "dipole_D": -0.21, "starts_tried": 6}, {"distance_Å": 0.9, "screening": 0.0114, "electrons": "34 σ, 36 π, 12 δ", "spin": 0, "S²": 0.0, "highest_filled_level_eV": -4.65, "dipole_D": -0.34, "starts_tried": 5}, {"distance_Å": 1.0, "screening": 0.00763, "electrons": "34 σ, 36 π, 12 δ", "spin": 0, "S²": 0.0, "highest_filled_level_eV": -5.99, "dipole_D": 0.25, "starts_tried": 5}, {"distance_Å": 1.1, "screening": 0.00507, "electrons": "34 σ, 36 π, 12 δ", "spin": 0, "S²": 0.0, "highest_filled_level_eV": -5.81, "dipole_D": 0.47, "starts_tried": 5}, {"distance_Å": 1.2, "screening": 0.00333, "electrons": "34 σ, 36 π, 12 δ", "spin": 0, "S²": 0.0, "highest_filled_level_eV": -5.41, "dipole_D": 0.28, "starts_tried": 5}, {"distance_Å": 1.3, "screening": 0.00213, "electrons": "34 σ, 36 π, 12 δ", "spin": 0, "S²": 0.0, "highest_filled_level_eV": -4.36, "dipole_D": -0.12, "starts_tried": 9}, {"distance_Å": 1.4, "screening": 0.0013, "electrons": "34 σ, 36 π, 12 δ", "spin": 0, "S²": 0.0, "highest_filled_level_eV": -3.62, "dipole_D": -0.64, "starts_tried": 15}, {"distance_Å": 1.5, "screening": 0.000729, "electrons": "34 σ, 36 π, 12 δ", "spin": 0, "S²": 0.0, "highest_filled_level_eV": -3.1, "dipole_D": -1.2, "starts_tried": 15}, {"distance_Å": 1.6, "screening": 0.000349, "electrons": "34 σ, 36 π, 12 δ", "spin": 0, "S²": 0.0, "highest_filled_level_eV": -2.75, "dipole_D": -1.75, "spin_in_other_methods": {"Hartree–Fock": 2}, "next_configuration_eV": 0.65, "starts_tried": 16}, {"distance_Å": 1.8, "screening": -5.58e-05, "electrons": "35 σ, 36 π, 11 δ", "spin": 2, "S²": 2.01, "highest_filled_level_eV": -3.41, "dipole_D": -2.5, "spin_in_other_methods": {"MP2": 0}, "next_configuration_eV": 0.41, "starts_tried": 18}, {"distance_Å": 2.0, "screening": -0.000204, "electrons": "35 σ, 36 π, 11 δ", "spin": 2, "S²": 2.03, "highest_filled_level_eV": -3.33, "dipole_D": -2.56, "spin_in_other_methods": {"MP2": 0}, "next_configuration_eV": 0.09, "starts_tried": 20}]}, "convergence_with_the_basis": [{"distance_Å": 0.45, "r²SCAN_eV": {"double_zeta": 3455.8, "triple_zeta": 3440.4, "quadruple_zeta": 3436.3}, "triple_over_quadruple_in_%": 0.1}, {"distance_Å": 0.9, "r²SCAN_eV": {"double_zeta": 306.3, "triple_zeta": 305.6, "quadruple_zeta": 304.2}, "triple_over_quadruple_in_%": 0.4}, {"distance_Å": 1.4, "r²SCAN_eV": {"double_zeta": 22.71, "triple_zeta": 22.41, "quadruple_zeta": 22.23}, "triple_over_quadruple_in_%": 0.8}, {"distance_Å": 1.6, "r²SCAN_eV": {"double_zeta": 5.502, "triple_zeta": 5.275, "quadruple_zeta": 5.197}, "triple_over_quadruple_in_%": 1.5}], "against_VASP": {"about": "How close VASP's PAW files can come. These are other runs than those above: r²SCAN without spin and with Fermi smearing of 0.3 eV, for the pair and its atoms, so that both codes treat spin and occupations alike. The values are free energies. VASP had its PBE-made files, a cubic box of 11 Å and the stated cutoff. Its error is against PySCF with all electrons, and includes those of its frozen cores, its overlapping spheres, its cutoff and its box, and that of PySCF's basis. The box's reached 3.5% in tests with Cs, at 3 eV. VASP's error is given as a percentage only where the all-electron repulsion is over 3 eV. A null is a run that didn't converge or finish, as VASP's may not where its spheres overlap far.", "values": [{"distance_Å": 1.0, "all_electrons_eV": 181.8, "VASP_eV": {"Y_sv and Tc at 400 eV": 84.16, "Y_sv and Tc_pv at 400 eV": 170.5, "Y_sv_GW and Tc_sv_GW at 900 eV": 184.4}, "error_in_%": {"Y_sv and Tc at 400 eV": -53.7, "Y_sv and Tc_pv at 400 eV": -6.2, "Y_sv_GW and Tc_sv_GW at 900 eV": 1.4}}, {"distance_Å": 1.1, "all_electrons_eV": 108.8, "VASP_eV": {"Y_sv and Tc at 400 eV": 45.69, "Y_sv and Tc_pv at 400 eV": 110.0, "Y_sv_GW and Tc_sv_GW at 900 eV": 111.2}, "error_in_%": {"Y_sv and Tc at 400 eV": -58.0, "Y_sv and Tc_pv at 400 eV": 1.1, "Y_sv_GW and Tc_sv_GW at 900 eV": 2.2}}, {"distance_Å": 1.2, "all_electrons_eV": 64.48, "VASP_eV": {"Y_sv and Tc at 400 eV": 24.48, "Y_sv and Tc_pv at 400 eV": 68.62, "Y_sv_GW and Tc_sv_GW at 900 eV": 65.6}, "error_in_%": {"Y_sv and Tc at 400 eV": -62.0, "Y_sv and Tc_pv at 400 eV": 6.4, "Y_sv_GW and Tc_sv_GW at 900 eV": 1.7}}, {"distance_Å": 1.3, "all_electrons_eV": 37.06, "VASP_eV": {"Y_sv and Tc at 400 eV": 13.97, "Y_sv and Tc_pv at 400 eV": 40.16, "Y_sv_GW and Tc_sv_GW at 900 eV": 37.4}, "error_in_%": {"Y_sv and Tc at 400 eV": -62.3, "Y_sv and Tc_pv at 400 eV": 8.4, "Y_sv_GW and Tc_sv_GW at 900 eV": 0.9}}, {"distance_Å": 1.4, "all_electrons_eV": 19.88, "VASP_eV": {"Y_sv and Tc at 400 eV": 7.919, "Y_sv and Tc_pv at 400 eV": 21.18, "Y_sv_GW and Tc_sv_GW at 900 eV": 19.9}, "error_in_%": {"Y_sv and Tc at 400 eV": -60.2, "Y_sv and Tc_pv at 400 eV": 6.5, "Y_sv_GW and Tc_sv_GW at 900 eV": 0.1}}, {"distance_Å": 1.5, "all_electrons_eV": 9.152, "VASP_eV": {"Y_sv and Tc at 400 eV": 3.22, "Y_sv and Tc_pv at 400 eV": 9.251, "Y_sv_GW and Tc_sv_GW at 900 eV": 9.06}, "error_in_%": {"Y_sv and Tc at 400 eV": -64.8, "Y_sv and Tc_pv at 400 eV": 1.1, "Y_sv_GW and Tc_sv_GW at 900 eV": -1.0}}, {"distance_Å": 1.6, "all_electrons_eV": 2.575, "VASP_eV": {"Y_sv and Tc at 400 eV": -0.279, "Y_sv and Tc_pv at 400 eV": 2.247, "Y_sv_GW and Tc_sv_GW at 900 eV": 2.47}}, {"distance_Å": 1.8, "all_electrons_eV": -3.479, "VASP_eV": {"Y_sv and Tc at 400 eV": -3.974, "Y_sv and Tc_pv at 400 eV": -3.646, "Y_sv_GW and Tc_sv_GW at 900 eV": -3.545}}, {"distance_Å": 2.0, "all_electrons_eV": -5.098, "VASP_eV": {"Y_sv and Tc at 400 eV": -5.102, "Y_sv and Tc_pv at 400 eV": -5.099, "Y_sv_GW and Tc_sv_GW at 900 eV": -5.135}}, {"distance_Å": 2.2, "all_electrons_eV": -5.234, "VASP_eV": {"Y_sv and Tc at 400 eV": -5.2, "Y_sv and Tc_pv at 400 eV": -5.218, "Y_sv_GW and Tc_sv_GW at 900 eV": -5.251}}]}, "notes_on_the_results": {"doubts": ["r²SCAN's lowest free Tc atom has a hybrid of s and dz², where Hartree–Fock's and CCSD(T)'s is d⁵s². So their curves end in unlike atoms, and r²SCAN's last few eV are less sure, as are the formulas' errors against them.", "At 0.6, 1.8, 2 Å a coupled-cluster amplitude is over 0.25, so one determinant describes the pair poorly, and MP2 and CCSD(T) are less sure there.", "At 1.4, 1.5, 1.6, 1.8 Å MP2 is over 1.5 eV and over 10% from CCSD(T), so its second order isn't enough there."]}, "run_times": ["a free atom's levels in PySCF, in r²SCAN and then Hartree–Fock, to choose its frozen core, 2 runs (1 atoms): 4 to 6 s each on 16 vCPUs (AMD EPYC).", "all-electron runs of a free atom in PySCF: a search of its configurations in r²SCAN, and then LDA, PBE0, ωB97M-V, Hartree–Fock, MP2 and CCSD(T), 2 runs (1 atoms): 128 to 235 s each on 16 vCPUs (AMD EPYC).", "all-electron runs of the pair at each distance in PySCF: a search of its configurations in r²SCAN, and then LDA, PBE0, ωB97M-V, Hartree–Fock, MP2 and CCSD(T) (2 atoms): 7,098 s on 32 vCPUs (AMD EPYC).", "a search of the pair's configurations, in all-electron Hartree–Fock in PySCF (2 atoms): 2,470 s on 16 vCPUs (AMD EPYC).", "all-electron runs of a free atom in PySCF, from each high-spin filling of its s and d orbitals: r²SCAN, LDA, PBE0, ωB97M-V, Hartree–Fock, MP2 and CCSD(T), 2 runs (1 atoms): 171 to 650 s each on 16 vCPUs (AMD EPYC, Intel Xeon).", "all-electron runs of the pair in PySCF, in each method, from its free atoms' Hartree–Fock orbitals (2 atoms): 3,227 s on 16 vCPUs (Intel Xeon).", "all-electron r²SCAN single points without spin in PySCF, of the pair and its atoms (2 atoms): 416 s on 16 vCPUs (Intel Xeon)."]}